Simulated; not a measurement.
{"formula": "VPd14Pt", "space_group": "P4/mmm", "property": "magnetocrystalline anisotropy and orbital moments", "method": {"name": "r²SCAN with spin–orbit coupling, in the projected form, by second variation, summed by tetrahedra", "program": "dft", "known_error": "On 20 ferromagnetic metals in our tests, given their measured structures and orders, it had the measured easy direction for 16 and the anisotropy constant within a factor of two for 10, but another order can reverse its sign. r²SCAN has no unique form for spins that can tilt. On 60 random magnets with small cells, in the DFT code but with smearing, older PAW data and coarser k-meshes, the spin–orbit part in its multicollinear form, which we trust less, differed from the projected form's by a median of 21%, and had the other sign for 6. In the projected form, second variation came within 10% of self-consistent runs for 56 of the 58 of those that had both."}, "notes": ["With so heavy an element, second variation can be a third off a self-consistent result.", "The anisotropy is for 0 K, and includes the dipolar energy. We haven't tested the orbital moments against measurements.", "An element's sites are numbered as they come in the structure.", "The remaining notes are on the crystal's structure and ground state.", "r²SCAN can give a metal moments that are too large, or that the real one lacks, and can choose the wrong order."], "structure": {"cell": {"a": 5.52, "c": 7.8}, "sites": [["V", "1a", 0, 0, 0], ["Pd", "1b", 0, 0, 0.5], ["Pd", "1d", 0.5, 0.5, 0.5], ["Pd", "2e", 0, 0.5, 0.5], ["Pd", "2f", 0, 0.5, 0], ["Pd", "8r", 0.2471, 0.2471, 0.245], ["Pt", "1c", 0.5, 0.5, 0]], "relaxed_in": "r²SCAN", "starting_structure": "a calculated one from the Alexandria database"}, "values": {"anisotropy_constant_MJ_per_m3": 0.74, "anisotropy_energy_meV_per_magnetic_atom": 1.1, "easy_axis": "c", "direction_is_clear_of_the_k_point_error": true, "spin_magnetisation_T": 0.1, "orbital_moments_μB": {"spins along c": {"V": -0.006, "Pd1": 0.048, "Pd2": 0.041, "Pd3": 0.035, "Pd4": 0.014, "Pd5": 0.031, "Pt": 0.141}, "spins along [110]": {"V": 0.033, "Pd1": 0.029, "Pd2": 0.033, "Pd3": 0.043, "Pd4": 0.024, "Pd5": 0.026, "Pt": 0.161}}}, "ground_state": {"method": "r²SCAN", "program": "dft", "energy_above_hull_meV_per_atom": 16, "magnetic_order": "ferrimagnetic"}, "notes_on_the_results": {"notes": ["Spin–orbit coupling is added to the collinear state by second variation. In r²SCAN the spin moments within atomic spheres are V −1.71, Pd1 0.25, Pd2 0.25, Pd3 0.34, Pd4 0.25, Pd5 0.26, Pt 0.33 μB. The magnetic atoms are taken to be those of V.", "The easy axis is c. Spins at right angles to it, along [110], cost 1.10 meV per magnetic atom more, so K = 0.74 MJ/m³, to within about 0.23 from the k-points and how they are summed.", "In meV per magnetic atom, the energy along [110] less that along c is made of +0.42 from spin–orbit coupling in second variation with smearing, +0.68 from removing the smearing and +0.00 from the dipolar fields between the atoms (without a sample's shape). Half the change in each element's spin–orbit energy is V +0.10, Pd −0.39, Pt +0.74. That splits what two elements cause together equally between them, and would add up to the first part if second order were exact. The shares leave out what removing the smearing adds, so they are at best a rough guide to which element causes the anisotropy.", "Orbital moments are means over a site's atoms, projected on orthogonalised (Löwdin) atomic orbitals, in second variation, and positive where parallel to the atom's spin.", "The anisotropy field 2|K|/M would be 19.3 T and the hardness 10.02, but no field, magnetic hardness or energy product is given as a value where μ₀M is under 0.2 T.", "The dipolar part is summed over the spin density of the run without spin–orbit coupling. It leaves out each atom's field on itself, taking an atom to be all the points that lie nearest to it.", "In its projected form, r²SCAN sees the spin density only along the direction that is being tested, so a tilt of the spins away from that direction has no exchange field.", "The finest k-mesh has 6,615 points. The directions' energies are summed on it by tetrahedra, which have no smearing but converge more slowly with the k-mesh. The density, the spin and orbital moments and the elements' shares have a Gaussian smearing of 0.1 eV. The PAW data and the cutoff, of 627 eV, are the defaults of the DFT code."]}, "run_times": {"this_property": ["r²SCAN single point (16 atoms, 245 k-points, spin-polarised): 71 s on 8 vCPUs (Intel Xeon).", "NumPy and SciPy, dipolar sum over the spin density: 14 s on 8 vCPUs (Intel Xeon).", "r²SCAN single point with force-theorem magnetic anisotropy, continued from the converged state, 2 runs (16 atoms, 245 k-points, spin-polarised): 12 min (1,960-point k-mesh for the non-self-consistent bands) and 26 min (6,615-point k-mesh for the non-self-consistent bands) on 8 vCPUs (Intel Xeon).", "Together these used 5.2 vCPU-hours."]}}